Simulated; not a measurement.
{"formula": "MoGaAl", "space_group": "P1", "property": "orbital make-up of the electronic states", "method": {"name": "r²SCAN, with Löwdin's projections of the states", "program": "our DFT code", "known_error": "In our tests on 61 crystals, our DFT code and VASP agreed within 0.05 eV on a centre and 1 point on a share nine times in ten, but another choice of orbitals often changes a share by 10 to 60% of itself, and typically moves a centre by 0.1 eV, or by 0.3 for an early metal's d and 0.7 for a metal's p."}, "notes": ["Our DFT code projects the states on free atoms' orbitals, made orthogonal by Löwdin's method, and our own script averages over energy, so counts and shares are approximate.", "A shell's centre is the mean energy of the middle 80% of its filled states, over all its element's atoms, and its marks are the means around their 10% and 90% points. Its count includes its share of the bonds, so a formally empty shell has one too.", "Energies are from the Fermi level, and states are counted down to −17 eV. A shell may have gaps between its marks, so its centre is a mean and needn't be a level. Weight in a distant band can pull a mark far out, and the centre too.", "Densities of states are of both spins, and are converged to about 5%, except beside narrow peaks and in dips. Those at the Fermi level are averaged over about 0.1 eV, so beside a steep edge they take in its tail.", "The rest of the states lies in shells that aren't named, such as most elements' outer s, or in no orbital, as between the atoms. Most metals' empty p shells aren't projected on, so their neighbours' counts and shares take in part of that weight."], "values": {"filled_shells": {"Mo 4d": {"electrons_per_atom": 5.5, "centre_eV": -2.15, "lower_mark_eV": -5.2, "upper_mark_eV": -0.6}, "Ga 4s": {"electrons_per_atom": 1.0, "centre_eV": -6.76, "lower_mark_eV": -9.8, "upper_mark_eV": -2.2}, "Ga 4p": {"electrons_per_atom": 2.1, "centre_eV": -3.65, "lower_mark_eV": -7.8, "upper_mark_eV": -0.9}, "Al 3p": {"electrons_per_atom": 2.0, "centre_eV": -3.84, "lower_mark_eV": -8.6, "upper_mark_eV": -0.9}}, "states_at_the_fermi_level_per_eV_per_atom": 0.27, "mean_states_per_eV_per_atom_in_ranges_from_the_fermi_level": {"−1.5 to 0 eV": 0.64, "−0.3 to 0 eV": 0.31, "0 to 0.3 eV": 0.38, "0 to 1.5 eV": 0.45}, "shares_at_the_fermi_level_percent": {"Mo 4d": 70, "Ga 4p": 12, "Al 3p": 11, "Ga 4s": 2, "the rest": 5}, "states_at_the_fermi_level_per_eV_per_atom_of_its_element": {"Mo 4d": 0.56, "Ga 4s": 0.018, "Ga 4p": 0.096, "Al 3p": 0.088}}, "structure": {"cell": {"a": 4.773, "b": 4.885, "c": 4.977, "alpha": 107.53, "beta": 98.69, "gamma": 118.75}, "sites": [["Mo", "1a", 0, 0, 0], ["Mo", "1a", 0.2142, 0.7922, 0.561], ["Ga", "1a", 0.3413, 0.6755, 0.0378], ["Ga", "1a", 0.518, 0.4226, 0.5185], ["Al", "1a", 0.695, 0.3683, 0.0372], ["Al", "1a", 0.8701, 0.1181, 0.5225]], "relaxed_in": "r²SCAN", "starting_structure": "a calculated one from the Alexandria database"}, "ground_state": {"method": "r²SCAN", "program": "our DFT code", "energy_above_hull_meV_per_atom": 91, "magnetic_order": "none"}, "notes_on_the_results": {"notes": ["Within 1.5 eV of the Fermi level the density of states, per eV and atom and averaged over about 0.1 eV, is highest (0.93) at the lower end of that range. Within 1.5 eV of the Fermi level it is lowest (0.23) at −0.05 eV."]}, "run_times": {"this_property": ["Our DFT code, r²SCAN single point with density of states (6 atoms, 648 k-points, 4,335-point k-mesh for the density of states): 42 s on 16 vCPUs (AMD EPYC)."]}}